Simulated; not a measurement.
{"formula": "Mg2CoN2", "space_group": "C2/m", "property": "refractive index and optical absorption", "method": {"name": "r²SCAN by independent particles, moved to HSE06's gap, without excitons, local fields, phonons or spin–orbit coupling", "program": "dft", "known_error": "We have no test on magnets, and in our tests on 54 other crystals with direct gaps over 1.2 eV, it missed the refractive index measured below the gap by 3% on average."}, "notes": ["In a magnet one shift for all transitions is crude, and those within an ion's own shell, which colour many such crystals, are missing.", "HSE06 can open a false gap in a magnetic chalcogenide, pnictide or intermetallic compound of V, Cr, Fe, Co or Ni that is really a metal, or make a real gap far too wide: in one of our tests three times the measured one.", "The onsets share the error of HSE06's gap. In our tests on 44 magnetic insulators of 3d metals, HSE06 missed the measured gap, mostly an edge of absorption, by 0.7 eV on average, and was usually too wide.", "The remaining notes are on the crystal's structure and ground state.", "r²SCAN can choose the wrong magnetic order, or give one to a crystal that really has none.", "r²SCAN puts the magnetic metals Cr, Fe and Co too low in energy beside many of their compounds, so this crystal's energy above the hull may be too high."], "caution": "The crystal's structure or ground state is in some doubt; see the notes after the results.", "structure": {"cell": {"a": 10.146, "b": 4.225, "c": 6.32, "beta": 119.68}, "sites": [["Mg", "4i", 0.0335, 0, 0.2444], ["Mg", "4i", 0.3275, 0, 0.9247], ["Co", "4i", 0.3648, 0, 0.3866], ["N", "4i", 0.1821, 0, 0.1037], ["N", "4i", 0.4735, 0, 0.7142]], "relaxed_in": "r²SCAN", "starting_structure": "a calculated one from the Materials Project"}, "values": {"refractive_index_at_long_wavelengths": 2.69, "electronic_permittivity": 7.23, "refractive_index_at_589_nm": 3.13, "refractive_index_at_589_nm_by_polarisation": {"at 15° from c": 2.94, "along b": 2.95, "at 45° from a": 3.47}, "birefringence_at_long_wavelengths": 0.399, "birefringence_at_589_nm": 0.535, "abbe_number": null, "onset_of_direct_absorption_at_1_per_μm_eV": 2.37, "onset_above_band_gap_eV": 0.15, "onset_of_direct_absorption_at_10_per_μm_eV": 2.52, "direct_absorption_at_589_nm_per_μm": 0, "efficiency_of_an_ideal_solar_cell_0.5_μm_thick_by_direct_absorption_percent": 14.1}, "ground_state": {"method": "r²SCAN", "program": "dft", "energy_above_hull_meV_per_atom": 59, "magnetic_order": "antiferromagnetic"}, "notes_on_the_results": {"notes": ["Every transition is moved up by 1.08 eV, which makes the least direct gap 2.33 eV, as in HSE06. The band gap in HSE06 is 2.22 eV, and without phonons nothing is absorbed between the two.", "The transition across r²SCAN's least direct gap is forbidden or nearly so: its Kane energy 2|p|²/m is under 0.01 eV. The first transition at that point whose mean Kane energy is 1 eV or more lies 1.65 eV higher.", "The polarisations' onsets lie close together: their spread, from where one reaches 1 per μm to where all do, is 0.06 eV.", "Up to 9 eV, the mean ε₂, smoothed by 0.1 eV, has a peak of 11 at 3.7 eV.", "The mean index rises by 0.6354 from 656 to 486 nm, for an Abbe number of 3.4, which doesn't count, since the crystal absorbs at or near those wavelengths.", "Sunlight (AM1.5G) offers 10.2 mA/cm² above the band gap of 2.22 eV, of which a film 500 nm thick on a mirror, with no reflection at its front, absorbs 8.0 by direct transitions. With only the radiative loss of a perfect absorber with that gap, a film's efficiency would be 14.1%.", "The remaining notes are on the crystal's structure and ground state.", "Another structure of this formula, one built by analogy with a form of Ca₂CoN₂, in space group Cmme, lies 25 meV per atom below the crystal.", "Without a U, the gap in r²SCAN of a compound with moments on an open d shell can be several times too narrow."]}, "run_times": {"this_property": ["HSE06 single point with band energies (20 atoms, 40 k-points, bands at 8 k-points, spin-polarised): 57 s on 16 vCPUs (AMD EPYC).", "r²SCAN single point with independent-particle optics (20 atoms, 180 k-points, 45-point k-mesh for the optics, 168 bands, k·p interpolation between the k-points, spin-polarised): 48 s on 16 vCPUs (AMD EPYC).", "r²SCAN single point with independent-particle optics (20 atoms, 180 k-points, 1 k-point for the optics, 46 empty bands, spin-polarised): 46 s on 16 vCPUs (AMD EPYC).", "Together these used 40 vCPU-minutes."]}}